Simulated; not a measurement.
{"formula": "C2H5Cl5GaP5", "space_group": "P2_1/c", "property": "Bader charges", "method": {"name": "r²SCAN+rVV10, with Bader's analysis of the density", "program": "our DFT code", "known_error": "In our tests on over 100 crystals, our DFT code's and VASP's mean charges of an element differed by 0.01 e in the median, and by about 0.3 e at most, in perchlorates, where our DFT code's match a calculation with all the electrons."}, "notes": ["Sites are numbered by element in the order of the structure's list, and are given only where an element's atoms differ by 0.05 e or more.", "A Bader charge is not an oxidation state: in a salt it's usually smaller, and in an alloy it also counts how the atoms share the space.", "Our own script averages the atoms' charges, and gives any maximum of the density on a bond between two like atoms of a non-metal or metalloid to those atoms.", "The remaining notes are on the crystal's structure and ground state.", "In a crystal of molecules, the gap in r²SCAN+rVV10 was typically 35 to 45% narrower than by G₀W₀ in our tests."], "values": {"mean_charges_e": {"Ga": 1.64, "C": -0.33, "P": 0.35, "H": 0.07, "Cl": -0.61}, "charges_of_unlike_sites_e": {"C1": -0.02, "C2": -0.65, "P1": 0.18, "P2": 0.12, "P3": 1.14, "P4": 0.2, "P5": 0.1, "H1": 0.05, "H2": 0.03, "H3": 0.1, "H4": 0.04, "H5": 0.11}, "mean_basin_volumes_Å3": {"Ga": 10.7, "C": 10.7, "P": 22.2, "H": 6.5, "Cl": 32.2}}, "structure": {"cell": {"a": 12.552, "b": 8.907, "c": 14.224, "beta": 121.39}, "sites": [["Ga", "4e", 0.2117, 0.1796, 0.1665], ["C", "4e", 0.0677, 0.6373, 0.2738], ["C", "4e", 0.1539, 0.5974, 0.3951], ["P", "4e", 0.2494, 0.5407, 0.961], ["P", "4e", 0.2699, 0.5963, 0.1237], ["P", "4e", 0.2869, 0.721, 0.4635], ["P", "4e", 0.403, 0.7206, 0.6411], ["P", "4e", 0.4364, 0.538, 0.1193], ["H", "4e", 0.0116, 0.0607, 0.2617], ["H", "4e", 0.0312, 0.7514, 0.263], ["H", "4e", 0.1067, 0.6076, 0.4415], ["H", "4e", 0.1144, 0.6256, 0.2275], ["H", "4e", 0.1911, 0.0165, 0.9062], ["Cl", "4e", 0.0539, 0.1855, 0.5479], ["Cl", "4e", 0.1558, 0.55, 0.6727], ["Cl", "4e", 0.2974, 0.2169, 0.8285], ["Cl", "4e", 0.3463, 0.1692, 0.1109], ["Cl", "4e", 0.3912, 0.6742, 0.396]], "relaxed_in": "r²SCAN+rVV10", "starting_structure": "a measured one from the Crystallography Open Database"}, "ground_state": {"method": "r²SCAN+rVV10", "program": "our DFT code", "energy_above_hull_meV_per_atom": 23, "magnetic_order": "none"}, "run_times": {"this_property": ["Our DFT code, r²SCAN+rVV10 single point with Bader charges (72 atoms, 36 k-points): 41 s on 16 vCPUs (AMD EPYC)."]}}